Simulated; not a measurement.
{"formula": "K3CeU3Te8", "space_group": "R-3m", "property": "band gap", "method": {"name": "HSE06, without phonons or spin–orbit coupling", "program": "dft", "known_error": "In our tests HSE06 and r²SCAN disagreed on which magnets are half-metals, as on Co₂MnSi and Co₂FeSi, and we have no test of one spin's gap against measurement."}, "notes": ["HSE06 exaggerates a metal's splitting of the spins, and can make a half-metal of one that really has no such gap, or no moments.", "The calculation keeps the crystal's symmetry, so it could miss a gap that needs orbitals or charges to order, or atoms to pair.", "The remaining notes are on the crystal's structure and ground state.", "r²SCAN leaves the 4f electron of trivalent Ce at the Fermi level, which can make an insulator a metal. A partly filled 4f shell has several states in r²SCAN, and a calculation can end in one that is up to 0.1 eV per atom above the lowest.", "A partly filled 5f shell has several states in r²SCAN, and a calculation can end in one that is up to 0.1 eV per atom above the lowest, with another gap and another ranking of the magnetic orders. In our tests, r²SCAN's volumes for metals with moments on uranium ran from 4% too small to 7% too large.", "Spin–orbit coupling, which is left out, splits the 5f bands of uranium, and DFT can miss strong correlation in them, so the real states at the Fermi level may be quite different.", "r²SCAN+rVV10 can give a metal moments that are too large, or that the real one lacks, and can choose the wrong order."], "caution": "Some of these results are doubtful; see the notes after them.", "values": {"band_gap_eV": 0.0, "gap_of_one_spin_eV": 2.35}, "structure": {"cell": {"a": 9.082, "c": 24.373}, "sites": [["K", "9d", 0.5, 0, 0.5], ["Ce", "3a", 0, 0, 0], ["U", "9e", 0.5, 0, 0], ["Te", "6c", 0, 0, 0.261], ["Te", "18h", 0.1627, 0.8373, 0.5946]], "relaxed_in": "r²SCAN+rVV10", "starting_structure": "a calculated one from the Alexandria database"}, "ground_state": {"method": "r²SCAN+rVV10", "program": "dft", "energy_above_hull_meV_per_atom": 23, "band_gap_eV": 0.0, "magnetic_order": "ferromagnetic", "kind_of_order_is_decided_in_this_method": false}, "notes_on_the_results": {"notes": ["It is a half-metal in HSE06: the minority spin has a gap of 2.35 eV, with the Fermi level about 1.0 eV above the gap's lower edge.", "HSE06's state is the lower of two that were found with the d or f orbitals filled differently, by 2 meV per atom.", "In r²SCAN+rVV10 it is a half-metal too.", "The remaining notes are on the crystal's structure and ground state.", "The ground state's moments on uranium are the spins alone, without the orbital moments that spin–orbit coupling brings. The real moments on uranium, and their order, may be quite different, and in many such metals they vanish.", "Relaxing the crystal in its magnetic order failed or led to another order, so its structure is not its own minimum.", "A distortion to a lower symmetry strains the crystal by up to 0.5% and shifts atoms by up to 0.02 Å, which is averaged out in the structure that is given."]}, "run_times": {"this_property": ["HSE06 single point with band energies, 2 runs (15 atoms, 3×3×3 k-mesh, bands at 11 k-points, spin-polarised): 18 to 45 min each on 32 vCPUs (AMD EPYC).", "PBEsol+U single point, 3 runs (15 atoms, 9 k-points, spin-polarised): 22 s to 5.1 min each on 4 vCPUs (AMD EPYC), summing to 6.7 min.", "PBEsol+U search for the lowest filling of the orbitals (15 atoms, 9 k-points, spin-polarised, light settings): 12 min on 4 vCPUs (AMD EPYC).", "HSE06 single point with band energies, with its SCF unconverged, 4 runs (15 atoms, 3×3×3 k-mesh, bands at 11 k-points, spin-polarised): 89 s to 3.2 min each on 32 vCPUs (AMD EPYC), summing to 9.4 min.", "Together these used 40 vCPU-hours."]}}